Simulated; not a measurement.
{"formula": "La3Au9Ga2", "space_group": "Immm", "property": "Bader charges", "method": {"name": "r²SCAN, with Bader's analysis of the density", "program": "our DFT code", "known_error": "In our tests on over 100 crystals, our DFT code's and VASP's mean charges of an element differed by 0.01 e in the median, and by about 0.3 e at most, in perchlorates, where our DFT code's match a calculation with all the electrons."}, "notes": ["Sites are numbered by element in the order of the structure's list, and are given only where an element's atoms differ by 0.05 e or more.", "A Bader charge is not an oxidation state: in a salt it's usually smaller, and in an alloy it also counts how the atoms share the space.", "Our own script averages the atoms' charges, and gives any maximum of the density on a bond between two like atoms of a non-metal or metalloid to those atoms.", "Electrons between the atoms, as in an electride, count as an atom's unless the density has a maximum there.", "The values leave out spin–orbit coupling."], "values": {"mean_charges_e": {"La": 1.71, "Au": -0.66, "Ga": 0.39}, "charges_of_unlike_sites_e": {"La1": 1.75, "La2": 1.7, "Au1": -0.57, "Au2": -0.62, "Au3": -0.72}, "mean_basin_volumes_Å3": {"La": 21.5, "Au": 23.0, "Ga": 15.4}}, "structure": {"cell": {"a": 4.55, "b": 10.205, "c": 13.01}, "sites": [["La", "2a", 0, 0, 0], ["La", "4i", 0, 0, 0.305], ["Au", "2d", 0.5, 0, 0.5], ["Au", "8l", 0, 0.2833, 0.1269], ["Au", "8l", 0, 0.3665, 0.3394], ["Ga", "4h", 0, 0.2079, 0.5]], "relaxed_in": "r²SCAN", "starting_structure": "a calculated one from the Alexandria database"}, "ground_state": {"method": "r²SCAN", "program": "our DFT code", "energy_above_hull_meV_per_atom": 74, "magnetic_order": "none"}, "run_times": {"this_property": ["Our DFT code, r²SCAN single point with Bader charges (14 atoms, 288 k-points): 28 s on 16 vCPUs (Intel Xeon)."]}}